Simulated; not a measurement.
{"formula": "Sr2Mg6Zn", "space_group": "C2/m", "property": "relaxed structure and formation energy", "method": {"name": "r²SCAN", "program": "dft", "known_error": "On alloys and other crystals with few anions or none in our tests, it missed measured formation enthalpies by 0.05 eV per atom and volumes by 1.5% on average. Its competing phases and elements may have used any of our builds. Put on one zero, their energies agreed within 0.13 meV per atom in nine of ten, but about one magnetic run in fifty ended in another state."}, "notes": ["A learned potential took the relaxation's first steps, and DFT finished it. No distortion of lower symmetry was looked for, except any that an order of spins or orbitals brings, so the crystal may be unstable against one.", "The hull is built from a list of measured and predicted phases of these elements, in the same method. Most of those were relaxed by a learned potential and then loosely by DFT, which in a few left the potential's cell as it was.", "The states at the Fermi level are averaged over about 0.1 eV.", "A label such as Mg1 counts that element's sites, in the structure's order.", "The formation energy is relative to fcc Sr (ferromagnetic in r²SCAN, unlike the real metal; the moments lower that metal by about 8 meV per Sr atom), hcp Mg and hcp Zn.", "Our list of phases has no other structure of this formula, so none was compared."], "structure": {"cell": {"a": 10.539, "b": 6.66, "c": 7.142, "beta": 97.72}, "sites": [["Sr", "4i", 0.339, 0, 0.1161], ["Mg", "4i", 0.1294, 0, 0.6926], ["Mg", "8j", 0.1148, 0.2656, 0.3552], ["Zn", "2a", 0, 0, 0]], "relaxed_in": "r²SCAN", "before_relaxation": {"source": "a calculated one from the Alexandria database", "space_group": "C2/m", "cell": {"a": 10.757, "b": 6.753, "c": 6.979, "beta": 98.1}, "sites": [["Sr", "4i", 0.3383, 0, 0.1233], ["Mg", "4i", 0.1299, 0, 0.6881], ["Mg", "8j", 0.1137, 0.2685, 0.3511], ["Zn", "2a", 0, 0, 0]]}}, "values": {"formation_energy_eV_per_atom": -0.039, "energy_above_hull_meV_per_atom": 75, "cohesive_energy_eV_per_atom": 1.74, "band_gap_eV": 0.0, "states_at_fermi_level_per_eV_per_atom": 0.51, "unenhanced_sommerfeld_coefficient_mJ_per_K2_per_mol_of_atoms": 1.21, "density_g_per_cm3": 2.58, "volume_Å3_per_atom": 27.6, "magnetic_order": "none", "dimensions_of_bonding": 3, "is_polar": false, "nearest_neighbours_Å": {"Mg–Zn": 2.74, "Mg–Mg": 2.98, "Sr–Mg": 3.5}, "neighbours": {"Sr": "11 Mg at 3.50 to 4.05 Å, 3 Zn (1 at 3.56 and 2 at 3.88 Å) and 3 Sr (1 at 3.97 and 2 at 4.07 Å)", "Mg1": "1 Zn at 2.74 Å, 6 Mg (2 at 2.98, 2 at 3.10 and 2 at 3.17 Å) and 3 Sr (1 at 3.50 and 2 at 3.60 Å)", "Mg2": "7 Mg at 2.98 to 3.54 Å, 1 Zn at 3.19 Å and 4 Sr at 3.53 to 4.05 Å", "Zn": "6 Mg (2 at 2.74 and 4 at 3.19 Å, the nearest two 180° apart) and 6 Sr (2 at 3.56 and 4 at 3.88 Å) [icosahedron]"}, "lowest_mixture_of_other_formulas": [{"formula": "Sr6Mg23", "space_group": "Fm-3m", "share_of_atoms": 0.547, "formation_energy_eV_per_atom": -0.082, "structure_is_from": "the Materials Project"}, {"formula": "SrMg2Zn", "space_group": "Cmcm", "share_of_atoms": 0.428, "formation_energy_eV_per_atom": -0.156, "structure_is_from": "Alexandria"}, {"formula": "SrMg9Zn2", "space_group": "I4_1/amd", "share_of_atoms": 0.025, "formation_energy_eV_per_atom": -0.096, "structure_is_from": "Alexandria"}], "energy_above_that_mixture_meV_per_atom": 75}, "notes_on_the_results": {"notes": ["No moments survive from a start with parallel spins."]}, "run_times": {"relaxation_and_ground_state": ["The learned potential PET-MAD, first guess at the structure, which DFT may not use (9 atoms): 11 s on 4 vCPUs (Intel Xeon).", "r²SCAN single point, 2 runs (9 atoms): 19 s (48 k-points, spin-polarised) and 23 s (144 k-points, light settings) on 4 vCPUs (Intel Xeon).", "r²SCAN single point, 2 runs (9 atoms): 11 s (144 k-points, spin-polarised, light settings) and 23 s (384 k-points) on 16 vCPUs (Intel Xeon).", "r²SCAN relaxation, 2 runs (9 atoms): 6 s (180 k-points, 4 steps) and 7 s (384 k-points, 3 steps) on 16 vCPUs (AMD EPYC).", "r²SCAN single point with band energies (9 atoms, 192 k-points, bands at 264 k-points): 40 s on 16 vCPUs (Intel Xeon).", "Together these used 27 vCPU-minutes."]}}